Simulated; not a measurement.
{"formula": "Ce2(CN2)NCl", "space_group": "Cmmm", "property": "orbital make-up of the electronic states", "method": {"name": "r²SCAN, with Löwdin's projections of the states", "program": "our DFT code", "known_error": "In our tests on 61 crystals, our DFT code and VASP agreed within 0.05 eV on a centre and 1 point on a share nine times in ten, but another choice of orbitals often changes a share by 10 to 60% of itself, and typically moves a centre by 0.1 eV, or by 0.3 for an early metal's d and 0.7 for a metal's p."}, "notes": ["Our DFT code projects the states on free atoms' orbitals, made orthogonal by Löwdin's method, and our own script averages over energy, so counts and shares are approximate.", "A shell's centre is the mean energy of the middle 80% of its filled states, over all its element's atoms, and its marks are the means around their 10% and 90% points. Its count includes its share of the bonds, so a formally empty shell has one too.", "What a shell has below the lowest energy that is counted, as in the 2s bands of N, O and F, is left out, so its count can be short.", "Energies are from the valence-band top, and states are counted down to −12 eV. A shell may have gaps between its marks, so its centre is a mean and needn't be a level. Weight in a distant band can pull a mark far out, and the centre too.", "The shares of the highest filled and the lowest empty state are means over any states that are degenerate with them. Those within 0.3 eV can differ, since a flatter band nearby can outweigh that state.", "The rest of the states lies in shells that aren't named, such as most elements' outer s, or in no orbital, as between the atoms. Most metals' empty p shells aren't projected on, so their neighbours' counts and shares take in part of that weight.", "The d shell of Ce is wide enough to take in part of the neighbours' states, so its weight in the filled states can be too high.", "These states are calculated without spin–orbit coupling, which would split Ce 4f.", "The remaining notes are on the crystal's structure and ground state.", "r²SCAN leaves the 4f electron of trivalent Ce at the Fermi level, which can make an insulator a metal. A partly filled 4f shell has several states in r²SCAN, and a calculation can end in one that is up to 0.1 eV per atom above the lowest.", "Beside the open 4f shell of trivalent Ce, Eu or Yb, the gap in r²SCAN usually opens at the 4f levels, and was 4 to 8 times too narrow in our tests on five oxides.", "r²SCAN can choose the wrong magnetic order, or give one to a crystal that really has none."], "caution": "The crystal's structure or ground state is in some doubt; see the notes after the results.", "structure": {"cell": {"a": 9.445, "b": 13.356, "c": 3.887}, "sites": [["Ce", "4g", 0.2101, 0, 0], ["Ce", "4j", 0, 0.3649, 0.5], ["C", "4e", 0.25, 0.25, 0], ["N", "4h", 0.3438, 0, 0.5], ["N", "8p", 0.173, 0.3238, 0], ["Cl", "4j", 0, 0.1232, 0.5]], "relaxed_in": "r²SCAN", "starting_structure": "a measured one from the Crystallography Open Database"}, "values": {"filled_shells": {"Ce 5d": {"electrons_per_atom": 1.4, "centre_eV": -4.44, "lower_mark_eV": -8.0, "upper_mark_eV": -2.6}, "Ce 4f": {"electrons_per_atom": 1.2, "centre_eV": -0.63, "lower_mark_eV": -3.4, "upper_mark_eV": 0.0}, "C 2p": {"electrons_per_atom": 1.9, "centre_eV": -7.59, "lower_mark_eV": -7.9, "upper_mark_eV": -6.8}, "N 2p": {"electrons_per_atom": 3.8, "centre_eV": -4.91, "lower_mark_eV": -8.1, "upper_mark_eV": -2.7}, "Cl 3p": {"electrons_per_atom": 5.5, "centre_eV": -5.52, "lower_mark_eV": -6.3, "upper_mark_eV": -4.8}}, "shares_within_0.3_eV_of_the_valence_band_top_percent": {"Ce 4f": 94, "Ce 5d": 3, "N 2p": 1, "the rest": 1}, "shares_within_0.3_eV_of_the_conduction_band_bottom_percent": {"Ce 4f": 79, "Ce 5d": 16, "N 2p": 2, "C 2p": 1, "the rest": 2}, "shares_of_the_highest_filled_state_percent": {"Ce 4f": 95, "N 2p": 2, "Ce 5d": 2}, "shares_of_the_lowest_empty_state_percent": {"Ce 4f": 56, "Ce 5d": 30, "C 2p": 6, "N 2p": 4, "the rest": 4}, "other_spins_edge_below_the_valence_band_top_eV": 1.96, "other_spins_edge_above_the_conduction_band_bottom_eV": 0.11, "top_and_bottom_have_opposite_spins": false}, "ground_state": {"method": "r²SCAN", "program": "our DFT code", "energy_above_hull_meV_per_atom": 0, "magnetic_order": "ferromagnetic", "kind_of_order_is_decided_in_this_method": false}, "notes_on_the_results": {"notes": ["The remaining notes are on the crystal's structure and ground state.", "The magnetic order is undecided, since an order that lay near or below parallel spins in rougher runs has no final run on this structure.", "A distortion to a lower symmetry shifts atoms by up to 0.02 Å, which is averaged out in the structure that is given."]}, "run_times": {"this_property": ["Our DFT code, r²SCAN single point with density of states (28 atoms, 100 k-points, 8×8×8 k-mesh for the density of states, spin-polarised): 31 min on 16 vCPUs (AMD EPYC)."]}}